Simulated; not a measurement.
{"formula": "Hf3TiSi4", "space_group": "Pm", "property": "surface energy and work function", "of": {"face": "(0 0 1)", "terminations": ["half a plane of Si, with Si at 0.63 Å and Hf at 1.46 Å beneath it as cut", "half a plane of Si, with Hf at 0.93 Å, Hf at 1.94 Å, Si at 2.89 Å and Si at 3.44 Å beneath it as cut"]}, "method": {"name": "r²SCAN on a slab", "program": "dft", "known_error": "In our r²SCAN tests, work functions were 0.2 eV too low on average and up to 0.7 (37 faces of 16 crystals), and five elements' mean surface energies within 21% of measurement; compounds' are untested."}, "notes": ["The surface stress is rough: in our test on one face of a metal, it went from 0.8 to 1.9 N/m with the mesh and the thickness.", "The cut leaves half of one plane on each side, and a face that ends in a whole plane can have very different values.", "The cut breaks 31.0 Hf–Si (2.68 to 2.91 Å), 15.5 Hf–Hf (3.30 to 3.64 Å), 5.2 Si–Si (2.43 Å) and 2.6 Ti–Si (2.81 Å) bonds per nm², for the two new faces together.", "The slab's two sides differ, so its energy and stress are their means, and any pair of numbers is in the order of the terminations.", "The slab is bare and stoichiometric. A learned potential (PET-OMat) chose its cut and starting positions, from which r²SCAN relaxed it, with its middle held. A reconstruction may have been missed, and no other thickness was tried.", "The values leave out spin–orbit coupling."], "structure": {"cell": {"a": 5.18, "b": 3.734, "c": 6.791, "beta": 90.43}, "sites": [["Hf", "1a", 0, 0, 0], ["Hf", "1a", 0.2456, 0, 0.4992], ["Hf", "1b", 0.499, 0.5, 0.8507], ["Ti", "1b", 0.7484, 0.5, 0.3504], ["Si", "1a", 0.5194, 0, 0.1404], ["Si", "1a", 0.7334, 0, 0.6218], ["Si", "1b", 0.0082, 0.5, 0.7144], ["Si", "1b", 0.2336, 0.5, 0.2207]], "relaxed_in": "r²SCAN", "starting_structure": "a calculated one from the Open Quantum Materials Database", "slab": {"atoms": 32, "thickness_A": 13.6, "surface_cell": {"a": 5.18, "b": 7.47, "gamma": 90.0}}}, "values": {"mean_surface_energy_J_per_m2": 2.46, "work_function_eV": [4.74, 4.41], "mean_tensile_surface_stress_averaged_over_directions_N_per_m": 2.3, "outer_atoms_move_out_from_slab_middle_A": [{"Si": -0.03}, {"Si": -0.04}]}, "ground_state": {"method": "r²SCAN", "program": "dft", "energy_above_hull_meV_per_atom": 15, "magnetic_order": "none"}, "notes_on_the_results": {"notes": ["Another cut of this face gives 2.44 J/m², as the mean of its two sides."]}, "run_times": {"this_property": ["The learned potential PET-OMat, first guess at the structure, which DFT may not use (8 atoms): 6 s on 4 vCPUs (AMD EPYC).", "The learned potential PET-OMat, screening and relaxations of candidate slabs, 3 runs (at most 112 atoms): from 37 s (1 face) to 5.5 min (15 faces) on 16 vCPUs, summing to 7.0 min.", "r²SCAN relaxation in a fixed cell, 5 runs (cell with vacuum): from 21 s (16 atoms, 70 k-points, 6 steps) to 2.0 min (24 atoms, 60 k-points, 5 steps) on 16 vCPUs, summing to 4.9 min.", "r²SCAN single point, 9 runs: from 22 s (8 atoms, 1,650 k-points) to 86 s (40 atoms, 66 k-points, cell with vacuum) on 16 vCPUs, summing to 6.3 min.", "Together these used 4.9 vCPU-hours.", "These runs were for 5 cuts of its faces together."]}}